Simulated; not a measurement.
{"formula": "C4H15N5O5S", "space_group": "P-1", "property": "refractive index and optical absorption", "method": {"name": "r²SCAN+rVV10 by independent particles, moved to HSE06's gap, without excitons, local fields, phonons or spin–orbit coupling", "program": "dft", "known_error": "In our tests on three crystals of molecules or rare-gas atoms the refractive index was 6 to 9% too high, partly because their relaxed cells are denser than the measured ones."}, "notes": ["Local fields, which are strong in a molecule or a molecular ion, would lower the index most along its bonds, and can halve the birefringence, though they hardly changed a carbonate's.", "The onsets rest on HSE06's gap, which is too narrow in such crystals, and leave out excitons, which lower a real edge and so take back much of that error, or reverse it. In our two tests, that gap lay 0.3 and 0.4 eV above the measured edge of absorption.", "Coordinates of k are in the reciprocal axes of the conventional cell.", "The remaining notes are on the crystal's structure and ground state.", "In a crystal of molecules, the gap in r²SCAN+rVV10 was typically 35 to 45% narrower than by G₀W₀ in our tests."], "structure": {"cell": {"a": 7.001, "b": 8.855, "c": 9.027, "alpha": 102.04, "beta": 93.88, "gamma": 112.05}, "sites": [["C", "2i", 0.0335, 0.2627, 0.2845], ["C", "2i", 0.1001, 0.5445, 0.7906], ["C", "2i", 0.1543, 0.042, 0.3086], ["C", "2i", 0.2129, 0.8337, 0.9538], ["H", "2i", 0.0557, 0.1577, 0.632], ["H", "2i", 0.0252, 0.5341, 0.1584], ["H", "2i", 0.0797, 0.4846, 0.669], ["H", "2i", 0.1533, 0.9819, 0.7251], ["H", "2i", 0.1908, 0.9501, 0.9629], ["H", "2i", 0.2268, 0.5107, 0.3871], ["H", "2i", 0.2002, 0.8485, 0.3737], ["H", "2i", 0.1562, 0.7798, 0.0486], ["H", "2i", 0.2506, 0.5585, 0.8463], ["H", "2i", 0.257, 0.3573, 0.4723], ["H", "2i", 0.3785, 0.8588, 0.9609], ["H", "2i", 0.3698, 0.2064, 0.2175], ["H", "2i", 0.4185, 0.3078, 0.9859], ["H", "2i", 0.3562, 0.4206, 0.1077], ["H", "2i", 0.4538, 0.0747, 0.3055], ["O", "2i", 0.3202, 0.2882, 0.634], ["O", "2i", 0.3356, 0.3025, 0.0693], ["O", "2i", 0.3501, 0.733, 0.4051], ["O", "2i", 0.4038, 0.0724, 0.7142], ["O", "2i", 0.409, 0.6355, 0.1486], ["N", "2i", 0.002, 0.0981, 0.2779], ["N", "2i", 0.0983, 0.7116, 0.8097], ["N", "2i", 0.0974, 0.9036, 0.3574], ["N", "2i", 0.1802, 0.3865, 0.3891], ["N", "2i", 0.3456, 0.1223, 0.2848], ["S", "2i", 0.4908, 0.2482, 0.6978]], "relaxed_in": "r²SCAN+rVV10", "starting_structure": "a measured one from the Crystallography Open Database"}, "values": {"refractive_index_at_long_wavelengths": 1.6, "electronic_permittivity": 2.57, "refractive_index_at_589_nm": 1.62, "refractive_index_at_589_nm_by_polarisation": {"at 34° from c": 1.54, "at 54° from a": 1.63, "at 36° from b": 1.68}, "birefringence_at_long_wavelengths": 0.123, "birefringence_at_589_nm": 0.134, "abbe_number": 49, "onset_of_direct_absorption_at_1_per_μm_eV": 5.83, "onset_above_band_gap_eV": 0.04, "onset_of_direct_absorption_at_10_per_μm_eV": 5.92, "direct_absorption_at_589_nm_per_μm": 0, "efficiency_of_an_ideal_solar_cell_0.5_μm_thick_by_direct_absorption_percent": 0.0}, "ground_state": {"method": "r²SCAN+rVV10", "program": "dft", "energy_above_hull_meV_per_atom": 95, "magnetic_order": "none"}, "notes_on_the_results": {"notes": ["Every transition is moved up by 1.14 eV, which makes the least direct gap 5.83 eV, as in HSE06. The band gap in HSE06 is 5.79 eV, and without phonons nothing is absorbed between the two.", "The transition across r²SCAN+rVV10's least direct gap, at a point near k = (0.44, −0.01, 0.27), is weak: its Kane energy 2|p|²/m is 0.14 eV, as a mean over polarisations. The first transition at that point whose mean Kane energy is 1 eV or more lies 0.34 eV higher. But absorption is strong just above that gap, so the transition across the least direct gap doesn't describe the edge.", "The polarisations' onsets lie close together: their spread, from where one reaches 1 per μm to where all do, is 0.07 eV.", "Up to 13 eV, the mean ε₂, smoothed by 0.1 eV, has 5 peaks, of which the lowest in energy and the most prominent are 2.1 at 6.1 eV, 1.8 at 6.9 eV, 1.1 at 7.9 eV and 1.2 at 8.4 eV.", "The remaining notes are on the crystal's structure and ground state.", "Its volume ends 7% smaller than in the measured structure from which it began. The calculation leaves out thermal and zero-point expansion."]}, "run_times": {"this_property": ["HSE06 single point with band energies (60 atoms, 12 k-points, bands at 7 k-points): 27 s on 16 vCPUs (AMD EPYC).", "r²SCAN+rVV10 single point with independent-particle optics (60 atoms, 48 k-points, 223 bands, k·p interpolation between the k-points): 65 s on 16 vCPUs (AMD EPYC).", "r²SCAN+rVV10 single point with independent-particle optics (60 atoms, 48 k-points, 1 k-point for the optics, 92 empty bands): 33 s on 16 vCPUs (AMD EPYC).", "Together these used 33 vCPU-minutes."]}}